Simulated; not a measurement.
{"step": "SiHF3* → SiHF2* + F*", "face": "Ti₅Si₃(0001)", "about": "Part of a network of reactions for the thermal atomic layer deposition of Ti5Si3 on itself. The slab was cut from the crystal at rev-vdW-DF2's lattice (a = 7.444, c = 5.105 Å), and is 7.7 Å thick, with its lowest 53% of atoms held and Si and Ti outermost. In rev-vdW-DF2 it had the lowest surface energy of 13 endings of 3 low-index faces that aren't polar, each in its smallest cell, at chemical potentials midway between those of the film's equilibria with its two neighbouring solids. It's a magnet in rev-vdW-DF2, with up to 0.3 μB on an atom, and the learned potentials that proposed its structures take no spin. In rev-vdW-DF2's tests of this slab with Cl, CO and an adatom, a finer k-mesh than the energies' moved an energy of adsorption by up to 0.005 eV (0.2%), and more held layers by 0.08 eV (3.8%), where the percentages are of those energies' mean size. The moments lie in the slab's held underside, and the calculated crystal has none. They vary by a few μB a cell with the method and the k-mesh, at little cost in energy. r²SCAN+rVV10 would make the clean slab a stronger magnet, and 10 meV an atom lower than without spin, but that state isn't used.", "method": "Plane-wave PAW DFT in our DFT code. rev-vdW-DF2 made the structures and vibrations, from starts that learned potentials proposed, and r²SCAN+rVV10, optB88-vdW and RPBE are single points on those structures. optB88-vdW is close kin to rev-vdW-DF2, so their agreement shows little, and RPBE has no dispersion, so it binds large fragments too weakly. A star marks what is adsorbed. Each fragment is alone in its cell on a clean face, where a film that grows is crowded and rough. Energies are electronic, with no zero-point energy unless they say so. The slab is Ti54Si36, with its lowest 48 atoms held, in a cell of 1.44 nm² by 25 Å, with a dipole correction. Its k-mesh is 2×2 shifted for structures and 3×3 shifted for energies, which are extrapolated from a Gaussian smearing of 0.2 eV. Each energy had a search for lower electronic states. rev-vdW-DF2's also tested for a magnet, and the other methods have spin only where it found one. Wavenumbers are with the slab held still, so by the reduced mass the stretch of a bond to one of its atoms is too low, by up to about half where that atom is much the lighter. Reactants and products are each at their lowest found, and apart, from runs that aren't among those timed here. For a metal complex that any cycle doses, a whole silane, H2, O2, O3 and N2O, that is only among the forms in which it lands from the gas. Free molecules and solids were relaxed in rev-vdW-DF2 too, in cells and meshes of their own, and each method has one cutoff for them and the slab. Atoms count as bonded within 1.22 times the sum of their covalent radii plus 0.1 Å, and hollows of different stacking aren't told apart.", "search": "The learned potential PET-MAD began 18 scans and 40 guesses with the bonds half made, and refined the lowest, which it also tried at 24 other places. Another learned potential climbed from 32 copies of the lowest tops. DFT tried 2 of the lowest paths, and a lower one may exist. Moves between sites and conformers are taken to be faster than the step. One calculator jumped between all these structures, which is the likely cause of any warning on its trajectory's energy.", "known_errors": ["Against 15 barriers of small molecules on Ru, Rh, Ir and NiAl, derived from measurements (three are those of functionals that match molecular beams, one of them RPBE), the mean absolute error was 0.41 eV (46% of the mean size) in rev-vdW-DF2, 0.50 (55%) in r²SCAN+rVV10, 0.35 (39%) in optB88-vdW and 0.16 (18%) in RPBE. On average rev-vdW-DF2 put the 7 from the gas 0.56 eV (77%) too low, the 5 splittings on the surface 0.29 eV (31%) too low and the 3 recombinations 0.28 eV (22%) too high. In rev-vdW-DF2, 29 differences between them of over 0.2 eV (0.87 on average) were 58% off, and 86% had the right sign. So rev-vdW-DF2 missed our pass mark (0.2 eV and 25%, with differences under 50% off and 85% right in sign). RPBE met it. Trends between faces are barely tested. No measured case had a halogen, a precursor or a large ligand, or was on Mo or a silicide.", "A random 162 steps were searched again on PET-MAD alone, about three times as hard and from another seed. In rev-vdW-DF2 its top was over 0.1 eV lower (about 14% of a typical barrier) in 24, and that much higher in 11. Only 10 of the lower ones were converged saddles that lead to the products, and those were at most 0.5 eV lower.", "As a test of the program alone, VASP made r²SCAN+rVV10 single points on the same structures for 1099 steps of smaller fragments without spin. Its barriers differed from our DFT code's by a mean 0.004 eV (0.6% of their mean size), and by at most 0.03."], "outcome": "The top is a saddle that was converged on DFT's forces, with a negative curvature along its mode. DFT relaxations from its two sides gave the structures before and after it. Those could stop at 0.05 eV/Å, so either may be a shelf and no true minimum.", "top_above_the_reactants_eV": {"rev-vdW-DF2": 0.21, "r²SCAN+rVV10": 0.31, "optB88-vdW": 0.2, "RPBE": 0.18, "range": "0.13 eV, 58% of their mean size (0.11 eV without RPBE)"}, "top_above_the_free_molecule_eV": {"rev-vdW-DF2": -1.68, "r²SCAN+rVV10": -1.79, "optB88-vdW": -1.65, "RPBE": -0.86, "range": "0.93 eV, 62% of their mean size (0.14 eV without RPBE)", "signs": "agree"}, "reaction_energy_eV": {"rev-vdW-DF2": -1.14, "r²SCAN+rVV10": -1.11, "optB88-vdW": -1.13, "RPBE": -0.98, "range": "0.16 eV, 15% of their mean size (0.03 eV without RPBE)", "signs": "agree"}, "rates": {"about": "By transition-state theory, at kT/h over the highest in free energy of the top and the two sides, with no tunnelling, diffusion or count of equivalent paths. Where two fragments meet, a constant is per site, and is to be multiplied by both coverages. The adsorbate's atoms vibrate harmonically on a rigid slab, with imaginary modes and those under 50 cm⁻¹ raised to that, which understates the entropy of what is loosely bound.", "°C": [200, 300, 400], "forward": {"rev-vdW-DF2_zero_point_change_to_the_top_eV": -0.02, "rev-vdW-DF2_prefactor_over_the_top_at_300_°C_per_s": "7.3e+12", "log10_rate_constant_per_s": {"rev-vdW-DF2": [10.8, 11.2, 11.4], "r²SCAN+rVV10": [9.7, 10.3, 10.7], "optB88-vdW": [10.8, 11.2, 11.5], "RPBE": [11.1, 11.4, 11.7], "range": [1.4, 1.1, 1.0], "range_without_RPBE": [1.1, 0.9, 0.8]}}, "backward": {"rev-vdW-DF2_zero_point_change_to_the_top_eV": -0.01, "rev-vdW-DF2_prefactor_over_the_top_at_300_°C_per_s": "5.0e+12", "log10_rate_constant_per_s": {"rev-vdW-DF2": [-1.6, 0.9, 2.7], "r²SCAN+rVV10": [-2.3, 0.3, 2.2], "optB88-vdW": [-1.5, 1.0, 2.8], "RPBE": [0.5, 2.6, 4.1], "range": [2.8, 2.3, 1.9], "range_without_RPBE": [0.8, 0.7, 0.6]}}, "from_the_gas": {"about": "Of an ideal gas that is trapped at every collision, and then either leaves or takes this step, on 15 sites a nm².", "collisions_per_site_and_s_at_10_Pa": [8700.0, 7900.0, 7300.0], "log10_chance_per_collision": {"rev-vdW-DF2": [0.0, 0.0, 0.0], "r²SCAN+rVV10": [0.0, 0.0, 0.0], "optB88-vdW": [0.0, 0.0, 0.0], "RPBE": [0.0, 0.0, 0.0], "range": [0.0, 0.0, 0.0], "range_without_RPBE": [0.0, 0.0, 0.0]}}}, "in_rev-vdW-DF2": {"apart": {"SiHF3*": "F to 1 Ti (×2); Si to 3 Ti; H to 1 Ti", "F*": "F to 3 Ti", "SiHF2*": "Si to 3 Ti; H to 1 Ti; F to 1 Ti"}, "along_the_path": {"before": {"eV_against_the_top_on_the_structures_mesh": -0.22, "parting_Si2–F4_Å": 1.76, "bonded": "F to 1 Ti (×2); Si to 3 Ti; H to 1 Ti"}, "top": {"eV_against_the_top_on_the_structures_mesh": 0.0, "parting_Si2–F4_Å": 2.4, "bonded": "F to 1 Ti (×2); Si to 3 Ti; H to 1 Ti"}, "after": {"eV_against_the_top_on_the_structures_mesh": -0.01, "parting_Si2–F4_Å": 2.67, "bonded": "F to 1 Ti (×2); Si to 3 Ti; H to 1 Ti"}}, "at_the_top": {"bonds_to_the_slab_Å": {"F1–Ti(s)": [2.23], "Si2–Ti(s)": [2.46, 2.73, 2.79], "H3–Ti(s)": [1.9], "F4–Ti(s)": [1.84]}, "own_bonds_Å": {"F1–Si2": 1.7, "Si2–H3": 1.62, "Si2–F5": 1.6}, "bader_charge_e": -1.28, "bader_charges_e": {"F1": -0.86, "Si2": 1.71, "H3": -0.62, "F4": -0.68, "F5": -0.83}, "work_function_eV": {"clean": 4.54, "with_it": 5.03}, "d_band_centre_of_the_bonded_atoms_when_clean_eV": 0.95, "moment_of_the_cell_μB": {"clean": 2.07, "with_it": 2.29}, "largest_move_of_a_slab_atom_Å": 0.3, "wavenumbers_cm-1": "63i 86 120 134 169 213 219 269 363 520 526 629 870 1292 1515", "structure_Å": "F1 0.00 0.00 2.12; Si2 1.52 -0.70 1.82; H3 2.69 0.40 1.66; F4 1.06 -3.06 1.92; F5 1.89 -1.08 3.33; Ti(s) -0.40 0.01 -0.08; Ti(s) 1.21 -2.80 0.10; Ti(s) 2.77 -0.03 -0.19"}}, "doubts": ["Some of these results are doubtful; see the notes after them."], "notes_on_the_results": {"doubts": ["SiHF3* has no spin in r²SCAN+rVV10, which would make the slab a stronger magnet. Its energy includes rev-vdW-DF2's change with spin less the clean slab's, of -0.01 eV.", "SiHF3* had the program's warning on its electronic state: unconfirmed state.", "F* has no spin in r²SCAN+rVV10, which would make the slab a stronger magnet. Its energy includes rev-vdW-DF2's change with spin less the clean slab's, of -0.04 eV.", "F* had the program's warning on its electronic state: changed order, unconfirmed state.", "SiHF2* has no spin in r²SCAN+rVV10, which would make the slab a stronger magnet. Its energy includes rev-vdW-DF2's change with spin less the clean slab's, of -0.02 eV.", "SiHF2* had the program's warning on its electronic state: unconfirmed state.", "The top has no spin in r²SCAN+rVV10, which would make the slab a stronger magnet. Its energy includes rev-vdW-DF2's change with spin less the clean slab's, of -0.01 eV.", "The top had the program's warning on its electronic state: unconfirmed state.", "On PET-MAD the molecule broke as it landed in 15 of 112 tries, so it probably also has a faster way to split than this one."]}, "run_times": ["a search for a fragment's poses with the learned potential PET-MAD (95 atoms): 787 s on 16 vCPUs (Intel Xeon).", "a search for a step's saddles with the learned potential PET-MAD (95 atoms): 639 s on 16 vCPUs (AMD EPYC).", "rev-vdW-DF2 search for a saddle and its ends in our DFT code, with the learned potential PET-MAD choosing the steps, 2 runs (95 atoms): 2,653 to 2,672 s each on 16 vCPUs (AMD EPYC, Intel Xeon).", "rev-vdW-DF2 relaxation of a slab in our DFT code (90 atoms): 360 s on 16 vCPUs (AMD EPYC).", "rev-vdW-DF2 single point on a slab in our DFT code, with a search for lower electronic states, 5 runs (90 to 95 atoms): 38 to 10,332 s each on 16 vCPUs (AMD EPYC, Intel Xeon).", "r²SCAN+rVV10 single point on a slab in our DFT code, with a search for lower electronic states, 2 runs (90 to 95 atoms): 334 to 349 s each on 16 vCPUs (Intel Xeon).", "optB88-vdW single point on a slab in our DFT code, with a search for lower electronic states, 2 runs (90 to 95 atoms): 889 to 2,212 s each on 16 vCPUs (AMD EPYC).", "RPBE single point on a slab in our DFT code, with a search for lower electronic states, 2 runs (90 to 95 atoms): 769 to 1,175 s each on 16 vCPUs (AMD EPYC).", "searches for saddles and their ends with a learned potential, and not DFT (95 atoms): 40 s on one shared H100.", "rev-vdW-DF2 force constants of an adsorbate by finite differences in our DFT code (95 atoms): 2,791 s on 16 vCPUs (Intel Xeon)."]}